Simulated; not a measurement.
{"formula": "InGaN2", "space_group": "I-42d", "property": "point defect", "of": {"defect": "In on Ga's site"}, "method": {"name": "HSE06 supercell at one k-point, with the atoms held where r²SCAN left them after a search in PBEsol, and corrected for its size", "program": "VASP 6.6.1, with our DFT code for the band gap and the permittivities, and pydefect 0.10.1 for the correction", "known_error": "This sort of defect wasn't checked systematically, but donors' levels deeper than 0.1 eV were 0.3 eV from measured ones on average, and anion vacancies' 0.5 eV."}, "notes": ["Charges from +2 to −2 were calculated, in a supercell of 64 atoms whose images lie 9.5 Å apart. There, at one mean-value k-point, away from Γ, VASP relaxed 17 defect structures with PBEsol, and then, with r²SCAN, the best at each charge that the defect held. A relaxation stops, often at its first step in the second functional, once it is predicted to gain under 4 meV more in the first or 8 meV in the second, and that gain is counted. One that runs out of steps may have up to 50 meV left. The size correction (after Kumagai and Oba) uses a static permittivity of 12.0 to 12.3 by axis.", "VASP then ran HSE06 on one of the defect's structures and on the perfect cell, with the atoms held. Those are the states that were stable in r²SCAN or might become so, and the hybrid hasn't tested any other charge. The valence-band top is the perfect cell's highest level, moved by r²SCAN's step from its k-point to the true top, and the gap of 1.5 eV is HSE06's by our DFT code.", "An electron that might trap itself beside it wasn't sought. Only the nearest neighbours are listed, so longer bonds may be left out."], "structure": {"cell": {"a": 4.771, "c": 9.364}, "sites": [["In", "4a", 0, 0, 0], ["Ga", "4b", 0, 0, 0.5], ["N", "8d", 0.2863, 0.25, 0.125]], "relaxed_in": "r²SCAN", "starting_structure": "a calculated one from the Alexandria database"}, "values": {"host_band_gap_eV": 1.5, "stable_charges": [0], "transition_levels": []}, "ground_state": {"method": "r²SCAN", "program": "our DFT code", "energy_above_hull_meV_per_atom": 33, "magnetic_order": "none"}, "notes_on_the_results": {"notes": ["The defect is neutral at every Fermi level, with no level found in the gap. No positive state was found to be stable in the gap. No negative state was found to be stable in the gap.", "Counting from the valence-band top, the study from r²SCAN's energies, in the same gap, has no level in the gap.", "At a charge of 0, it has 4 N at 2.13 Å, where Ga had 4 N at 1.96 Å.", "The remaining notes are on the crystal's structure and ground state.", "At its size, the gap in r²SCAN is typically 20 to 40% too narrow, by our tests, and can be under half the real one."]}, "run_times": {"this_property": ["Our DFT code, r²SCAN single point (8 atoms, 5×5×5 k-mesh): 7 s on 4 vCPUs (AMD EPYC).", "Our DFT code, HSE06 single point (8 atoms, 147 k-points): 8.5 min on 16 vCPUs (AMD EPYC).", "Our DFT code, r²SCAN single point with band energies (8 atoms, 6×6×6 k-mesh, bands at 4 k-points): 8 s on 4 vCPUs (AMD EPYC).", "Our DFT code, r²SCAN DFPT Γ-point phonons, permittivity and Born charges with their ground state (8 atoms, 400 k-points, further k-points of its own for the field's response): 30 s on 16 vCPUs (AMD EPYC).", "pydefect, finite-size charge corrections, 14 runs: 2 to 3 s each on 4 vCPUs (AMD EPYC), summing to 33 s.", "Its runs, timed or not, include those on the perfect crystal, and the semilocal search for the defect's structures."]}}